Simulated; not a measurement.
{"formula": "CeIr3", "space_group": "R-3m", "property": "optical response and colour of a metal", "method": {"name": "r²SCAN", "program": "dft", "known_error": "In our tests on 21 metals, its reflectance near 633 nm missed the measured one by 4 percentage points in the median, but by 19 to 28 in copper, TiN and AuAl₂, and in an earlier test by 38 in VN."}, "notes": ["The spectrum is that of independent particles, without local fields or spin–orbit coupling. The free electrons' damping isn't calculated, but taken as 0.1 eV. The transitions between bands are smeared by 0.1 eV, and their lifetimes, which would smooth peaks and dips, are left out.", "A reflectance is a flat surface's at normal incidence, and the colour is that of its mirror reflection in daylight. They and ε are means over polarisations. The film is free-standing and has that mean ε, and the sunlight is AM1.5G. The sphere is far smaller than the wavelength, and a value for a range is a mean over photon energy.", "These are the figures of the magnetic order that is given, and can change much with that order. The plasma energy and colour can be far off if the moments are false. Correlation, which makes the electrons of a narrow f band heavier, is left out, so the real plasma energies are probably lower. r²SCAN misplaces the f levels of Ce, so the transitions from or to them are unreliable.", "The lowest plasmon is taken as the first energy at which ε₁ rises through zero with an ε₂ under 2, or under 5 if that zero is sharp. The strongest peak of energy loss can lie far higher. Over 8 eV ε₁ often grazes zero, so the plasmon can be many eV wide, and another zero could have counted. Its energy hasn't been tested against measurement.", "The remaining notes are on the crystal's structure and ground state.", "r²SCAN leaves the 4f electron of trivalent Ce at the Fermi level, which can make an insulator a metal. A partly filled 4f shell has several states in r²SCAN, and a calculation can end in one that is up to 0.1 eV per atom above the lowest."], "caution": "The crystal's structure or ground state is in some doubt; see the notes after the results.", "values": {"unscreened_plasma_energy_of_free_electrons_eV": 2.32, "least_unscreened_plasma_energy_over_polarisations_eV": 2.19, "polarisation_of_plasmon_and_onset": "along c", "lowest_plasmon_eV": 14.17, "interband_onset_eV": null, "reflectance_percent": {"450 nm": 60, "550 nm": 63, "633 nm": 67, "650 nm": 67}, "permittivity_at_633_nm": {"ε1": -9.6, "ε2": 34}, "interband_ε2": {"0.5 eV": 100, "0.75 eV": 83, "1 eV": 74, "1.25 eV": 61, "1.5 eV": 50, "2 eV": 33, "3 eV": 21, "5 eV": 9.4}, "plasmonic_quality_−ε1/ε2_at_633_nm": 0.28, "colour_CIELAB": {"L*": 84, "a*": 1, "b*": 4, "C*": 4}, "sunlight_absorbed_by_an_opaque_piece_percent": 33, "daylight_through_a_10_nm_film_percent": 15, "width_of_hyperbolic_range_eV": 0.0, "absorption_of_a_small_sphere_in_water_um2_per_um3": {"400 to 700 nm": 11, "700 to 1350 nm": 2.7}, "mean_interband_ε2_from_800_to_2500_nm": 72}, "structure": {"cell": {"a": 5.291, "c": 26.413}, "sites": [["Ce", "3a", 0, 0, 0], ["Ce", "6c", 0, 0, 0.1384], ["Ir", "3b", 0, 0, 0.5], ["Ir", "6c", 0, 0, 0.3333], ["Ir", "18h", 0.1663, 0.8337, 0.2511]], "relaxed_in": "r²SCAN", "starting_structure": "a measured one from the Crystallography Open Database"}, "ground_state": {"method": "r²SCAN", "program": "dft", "energy_above_hull_meV_per_atom": 0, "magnetic_order": "ferromagnetic", "kind_of_order_is_decided_in_this_method": false}, "notes_on_the_results": {"notes": ["The free electrons' plasma energy is 2.32 eV (2.2 across c and 2.6 along c). The plasmon is given for light polarised along c, where the crystal conducts best. That polarisation's ε₁ first rises through zero at 0.45 eV, but with an ε₂ of 125 that is too damped to count as a plasmon. The lowest zero that is sharp, or has little loss, is the plasmon at 14.17 eV.", "For light polarised along c, the ε₂ of the transitions between bands is already over 1 at 0.3 eV, the lowest energy that is looked at, so no onset is given. A clear window, in which it stays under 1 just above the plasmon, is looked for only where the plasmon lies under 5 eV.", "At 633 nm, depending on the polarisation, it reflects 65% across c and 70% along c, a contrast of 5 points.", "The absorption of a small sphere of it in water has no strong, clear peak between 0.5 and 5 eV, but rises to 58 μm² per μm³ by 5 eV. The sphere's plasmon needs ε₁ near −3.5 and a small ε₂.", "From 1.02 eV to 1.27 eV, ε₁ is negative for one polarisation and positive for another, and that is the widest of several such stretches. But to count as hyperbolic it has to be larger in size than ε₂ in both, and no such range is 0.05 eV wide. Within that stretch it comes nearest at 1.13 eV, where ε is 6.7 + 69i across c and −6.5 + 67i along c.", "The remaining notes are on the crystal's structure and ground state.", "The magnetic order is undecided, since the lowest states are too close to rank with confidence. DFT often gives a metal weak moments that the real one lacks, so this one's may not be real."]}, "run_times": {"this_property": ["r²SCAN single point with independent-particle optics (12 atoms, 512 k-points, 144 empty bands, spin-polarised): 34 min on 16 vCPUs (AMD EPYC)."]}}